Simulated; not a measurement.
{"formula": "Na4Co3PaO8", "space_group": "C2/m", "property": "effective masses", "method": {"name": "r²SCAN+U without spin–orbit coupling or phonons, as the bare bands' conductivity masses, averaged over each edge's carriers at 300 K", "program": "The DFT code and BoltzTraP2 26.3.1", "known_error": "We have no test on magnets or on bands as narrow as its electrons', whose masses depend strongly on the functional and the U, and whose real carriers often hop as small polarons."}, "notes": ["A carrier's mass is the harmonic mean over directions.", "The distance to the next band is the least at one k-point, among the states within 0.1 eV of the edge.", "A density-of-states mass is that of one band with both spins which would hold as many carriers.", "The moments are held in their order, which a real crystal may have lost at 300 K. Another order, even of nearly the same energy, can halve or double a heavy mass.", "Values are capped at 50 mₑ. A heavier mass is only rough, and the interpolation's noise can make it far too light.", "The calculated cell is nearly 4 copies of a smaller one. That folds the bands, so the next band can be the same one, brought from another wavevector.", "These masses can depend strongly on the U, and with the same U two codes differed by a quarter in one of our tests. Real carriers in such a crystal may hop as small polarons, which are left out.", "In reality an actinide's 5f bands are much changed by spin–orbit coupling and by correlation, which are left out, so the figures for any edge that is made of them are only a rough guide.", "The remaining notes are on the crystal's structure and ground state.", "Few compounds of Pa have been made, so a missing competing phase is likelier than usual.", "In our tests on oxides, the gap in r²SCAN with a U missed measured ones by 0.5 eV on average, and was about as often too wide as too narrow.", "r²SCAN+U can choose the wrong magnetic order, or give one to a crystal that really has none.", "With a U, an order of the d orbitals can distort a crystal far more than it really does."], "caution": "Some of these results are doubtful; see the notes after them.", "values": {"electron_mass_mₑ": 17, "electron_masses_by_direction_mₑ": {"along b": 7.3, "at 6° from a": 32, "at 6° from the normal to the ab plane": "over 50"}, "electron_density_of_states_mass_mₑ": 13, "effective_density_of_conduction_states_at_300_K_per_cm3": 1.2e+21, "distance_to_the_next_conduction_band_of_its_spin_eV": 0.18, "distance_to_the_conduction_bottom_of_the_other_spin_eV": 1.89, "hole_mass_mₑ": 1.3, "hole_masses_by_direction_mₑ": {"along b": 0.7, "along a": 1.2, "normal to the ab plane": "over 50"}, "hole_density_of_states_mass_mₑ": 1.6, "effective_density_of_valence_states_at_300_K_per_cm3": 5.3e+19, "distance_to_the_next_valence_band_of_its_spin_eV": 0.31, "distance_to_the_valence_top_of_the_other_spin_eV": 0.31}, "structure": {"cell": {"a": 10.809, "b": 6.322, "c": 6.545, "beta": 123.57}, "sites": [["Na", "2a", 0, 0, 0], ["Na", "2b", 0, 0.5, 0], ["Na", "4e", 0.25, 0.25, 0], ["Co", "2c", 0, 0, 0.5], ["Co", "4f", 0.25, 0.25, 0.5], ["Pa", "2d", 0, 0.5, 0.5], ["O", "4i", 0.2105, 0, 0.6786], ["O", "4i", 0.259, 0, 0.2844], ["O", "8j", 0.0081, 0.2513, 0.2771]], "relaxed_in": "r²SCAN+U (U = 2.3 eV on Co)", "starting_structure": "a calculated one from the Alexandria database"}, "ground_state": {"method": "r²SCAN+U", "program": "dft", "energy_above_hull_meV_per_atom": 54, "magnetic_order": "ferrimagnetic", "kind_of_order_is_decided_in_this_method": false}, "notes_on_the_results": {"notes": ["Electrons: 7.28 mₑ along b, 32.1 at 6° from a and 170 at 6° from the normal to the ab plane, with a harmonic mean of 17.2. Their density-of-states mass, that of one band with both spins which would hold as many carriers as all their valleys do, is 13.4 mₑ. At the edge's own wavevector, the next band of its spin lies 0.26 eV higher. Among the states within 0.1 eV of the edge, that vertical distance falls to about 0.18 eV. The other spin's edge lies about 1.89 eV higher.", "Holes: 0.70 mₑ along b, 1.20 along a and 66 normal to the ab plane, with a harmonic mean of 1.32. Their density-of-states mass, that of one band with both spins which would hold as many carriers as all their valleys do, is 1.65 mₑ. At the edge's own wavevector, the next band of its spin lies 0.42 eV lower. Among the states within 0.1 eV of the edge, that vertical distance falls to about 0.31 eV. The other spin's edge lies about 0.31 eV lower.", "The gap of these bands, 1.13 eV, is well under HSE06's, 2.26, but HSE06 can overstate the gaps of such compounds, so either may be the nearer.", "The remaining notes are on the crystal's structure and ground state.", "The crystal's relaxation began in space group R-3m with 16 atoms in the primitive cell, and didn't keep that symmetry.", "Against the structure on which the magnetic orders were first compared, the lowest one's relaxation strains the crystal by up to 1.0% and shifts atoms by up to 0.17 Å."]}, "run_times": {"this_property": ["r²SCAN+U single point with band energies, 6 runs (16 atoms, 1,296 k-points, spin-polarised): from 2.9 min (bands at 320 k-points) to 6.5 min (bands at 298 k-points) on 16 vCPUs, summing to 31 min.", "BoltzTraP2, band interpolation and Boltzmann transport (16 atoms, 7 bands, 600 irreducible k-points): 11 s on 4 vCPUs (Intel Xeon).", "Together these used 8.2 vCPU-hours."]}}